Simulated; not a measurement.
{"formula": "Cs3La2PuTe6", "space_group": "C2/m", "property": "magnetic ground state among collinear orders", "method": {"name": "r²SCAN+rVV10", "program": "dft", "known_error": "On compounds of Ce, Yb and the actinides in our tests, it told rightly whether a magnet has a net moment or is an antiferromagnet in 29 of 41, and gave moments to 30 of 43 that have no magnetic order."}, "notes": ["The moments are spins alone, and a site's is that within a sphere whose radius is about 0.4 of its atom's shortest bond.", "The values with spin–orbit coupling rest on a further run, with no atom moved and the spins started along c. All the others leave it out. A small change in an actinide's spin doesn't show that the coupling matters little.", "A partly filled 5f shell has several states in r²SCAN, and a calculation can end in one that is up to 0.1 eV per atom above the lowest, with another gap and another ranking of the magnetic orders.", "The moments on plutonium are the spins alone, without the orbital moment, which opposes the spin and is usually as large or larger. The real moments on plutonium, and their order, may be quite different, or they may vanish. With five 5f electrons plutonium's real moment is about 1 μB at most, and with six it is zero, so a larger spin here doesn't mean a larger real moment.", "With moments on an open 5f shell, the gap in r²SCAN+rVV10 was typically one to two thirds of HSE06's in our tests, both without spin–orbit coupling, which may narrow them."], "caution": "Some of these results are doubtful; see the notes after them.", "structure": {"cell": {"a": 8.149, "b": 14.063, "c": 9.244, "beta": 107.07}, "sites": [["Cs", "2a", 0, 0, 0], ["Cs", "4g", 0, 0.3311, 0], ["La", "4h", 0, 0.1664, 0.5], ["Pu", "2d", 0, 0.5, 0.5], ["Te", "4i", 0.2384, 0, 0.6977], ["Te", "8j", 0.2291, 0.3365, 0.6963]], "relaxed_in": "r²SCAN+rVV10", "starting_structure": "a calculated one from the Alexandria database"}, "values": {"magnetic_order": "ferromagnetic", "kind_of_order_is_decided_in_this_method": false, "net_moment_μB_per_formula_unit": 5.0, "magnetisation_T": 0.12, "site_moments_μB": {"Pu": 4.98}, "with_spin_orbit": {"sizes_of_spin_moments_μB": {"Pu": 4.8}, "net_spin_moment_μB_per_formula_unit": 4.87}, "without_it_on_the_same_k_points": {"sizes_of_spin_moments_μB": {"Pu": 4.98}, "net_spin_moment_μB_per_formula_unit": 5.0}, "list_of_orders": [{"order": "spins opposed in all of the Pu–Pu pairs at 8.13 Å and all at 9.24 Å", "energy_meV_per_magnetic_atom": -1.1}, {"order": "spins opposed in all of the Pu–Pu pairs at 8.13 Å and none at 9.24 Å", "energy_meV_per_magnetic_atom": -0.4}, {"order": "parallel spins", "energy_meV_per_magnetic_atom": 0}, {"order": "spins opposed in none of the Pu–Pu pairs at 8.13 Å and all at 9.24 Å", "energy_meV_per_magnetic_atom": 0.2}]}, "ground_state": {"method": "r²SCAN+rVV10", "program": "dft", "energy_above_hull_meV_per_atom": 0}, "notes_on_the_results": {"notes": ["By their coarse meshes of k-points, the list's energies can be several meV off.", "The magnetic order is undecided, since the lowest states are too close to rank with confidence. One of them has opposed spins and no net moment, and the values are for another.", "No state is clearly lower than this one, of those found from six collinear starts. The list's distances and energies, per Pu, are from rougher runs with fewer k-points, on the structure relaxed from parallel spins. With the full k-points, and relaxed only where that promised a gain, the best other state lies 0.1 meV per Pu lower. That is so slight that parallel spins are shown by convention. The gap depends on the order: in r²SCAN+rVV10 and on the same k-points, another state, with opposed spins and no net moment, has a gap that is 0.09 eV wider. The list leaves out further states, from +1.8 up."]}}